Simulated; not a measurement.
{"formula": "Ce2PdCuSb4", "space_group": "P-4m2", "property": "Mössbauer parameters", "of": {"nucleus": "121Sb"}, "method": {"name": "r²SCAN+rVV10", "program": "dft", "known_error": "In our tests its isomer shifts missed 16 measured ones by 0.5 mm/s on average, and its quadrupole couplings missed 83 measured ones of various elements, three of them Sb's, by 10% in the median."}, "notes": ["The parameters are for atoms at rest. Velocities are for the γ ray of 37.13 keV. The coupling is eQVzz, for the ground level's tabulated quadrupole moment Q of −543 mb (Stone, IAEA, INDC(NDS)-0833, 2021). A site's number counts its element's sites in the structure's order.", "The hyperfine field rests on the calculated magnetic order, leaves out its orbital and dipolar parts, and isn't given as a value. At Sb in Pd₂MnSb it was 15% too large (Phys. Rev. C 13, OSTI 7362589).", "The isomer shift is against InSb, from the density at the nucleus by a straight line that is fitted to the measured shifts of 16 sites. In our tests that line put InSb itself at +0.47 mm/s, and not at zero. How well it ranks similar crystals hasn't been tested.", "Spin–orbit coupling is left out, which can move the gradients at and beside Ce and Sb. In our tests it moved some heavy elements' by next to nothing, and Bi's in Bi₂Se₃ by over half.", "The gradients are those of the magnetic state, whose order, uneven filling of the orbitals or slight distortion can give a site a gradient or an asymmetry that the structure's symmetry forbids.", "The remaining notes are on the crystal's structure and ground state.", "r²SCAN leaves the 4f electron of trivalent Ce at the Fermi level, which can make an insulator a metal. A partly filled 4f shell has several states in r²SCAN, and a calculation can end in one that is up to 0.1 eV per atom above the lowest.", "r²SCAN+rVV10 can give a metal moments that are too large, or that the real one lacks, and can choose the wrong order."], "structure": {"cell": {"a": 4.376, "c": 10.022}, "sites": [["Ce", "2g", 0, 0.5, 0.2482], ["Pd", "1a", 0, 0, 0], ["Cu", "1b", 0.5, 0.5, 0], ["Sb", "1c", 0.5, 0.5, 0.5], ["Sb", "1d", 0, 0, 0.5], ["Sb", "2g", 0, 0.5, 0.8456]], "relaxed_in": "r²SCAN+rVV10", "starting_structure": "a calculated one from the Open Quantum Materials Database"}, "values": {"sites": {"Sb1": {"isomer_shift_mm_per_s": -0.99, "quadrupole_coupling_mm_per_s": 16.57, "Vzz_1e21_V_per_m2": -37.8, "asymmetry": 0.0, "Vzz_axis": "along c", "contact_hyperfine_field_T": null}, "Sb2": {"isomer_shift_mm_per_s": -1.12, "quadrupole_coupling_mm_per_s": 15.94, "Vzz_1e21_V_per_m2": -36.4, "asymmetry": 0.0, "Vzz_axis": "along c", "contact_hyperfine_field_T": null}, "Sb3": {"isomer_shift_mm_per_s": 1.2, "quadrupole_coupling_mm_per_s": -4.8, "Vzz_1e21_V_per_m2": 11.0, "asymmetry": 0.27, "Vzz_axis": "along c", "contact_hyperfine_field_T": null}}, "mean_isomer_shift_mm_per_s": 0.08}, "ground_state": {"method": "r²SCAN+rVV10", "program": "dft", "energy_above_hull_meV_per_atom": 0, "magnetic_order": "antiferromagnetic"}, "notes_on_the_results": {"notes": ["At Sb1 the calculation gives a contact hyperfine field of zero.", "At Sb2 the calculation gives a contact hyperfine field of zero.", "At Sb3 the calculation gives a contact hyperfine field of size 0.7 T.", "By Löwdin's projections, Sb1's valence shell holds 1.65 s and 3.36 p electrons, of which the p orbital along the axis of Vzz holds 1.36 electrons, and the two across it 1.00 each on average; Sb2's valence shell holds 1.66 s and 3.34 p electrons, of which the p orbital along the axis of Vzz holds 1.35 electrons, and the two across it 1.00 each on average; Sb3's valence shell holds 1.54 s and 3.71 p electrons, of which the p orbital along the axis of Vzz holds 1.20 electrons, and the two across it 1.25 each on average. These counts move charge from anions to cations, so they compare only between sites with like neighbours, and to about 0.03 electron. In our tests such counts followed large changes of a gradient, but not always those of about 10%. In a few test crystals an s electron was worth about −19 mm/s of shift, and a p electron +1."]}, "run_times": {"this_property": ["r²SCAN+rVV10 single point with electric field gradients, 2 runs (16 atoms, spin-polarised): 4.7 min (240 k-points) and 6.7 min (540 k-points) on 16 vCPUs (Intel Xeon).", "r²SCAN+rVV10 single point (16 atoms, 240 k-points, spin-polarised): 4.7 min on 16 vCPUs (Intel Xeon).", "Together these used 4.3 vCPU-hours."]}}